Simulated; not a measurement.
{"formula": "BaPb2(BO3)2", "space_group": "P-3", "property": "relaxed structure and formation energy", "method": {"name": "r²SCAN+rVV10", "program": "dft", "known_error": "On layered crystals in our tests, it missed measured formation enthalpies by 0.08 eV per atom and volumes by 1.9% on average. Its competing phases and elements may have used any of our builds. Put on one zero, their energies agreed within 0.13 meV per atom in nine of ten, but about one magnetic run in fifty ended in another state."}, "notes": ["A learned potential took the relaxation's first steps, and DFT finished it. No distortion of lower symmetry was looked for, except any that an order of spins or orbitals brings, so the crystal may be unstable against one.", "The values with spin–orbit coupling rest on a further run, with no atom moved. All the others leave it out. In our tests on four compounds of Pb, formation energies lay 0.12 eV per atom below measured enthalpies on average without the coupling, and 0.03 below with it.", "The hull is built from a list of measured and predicted phases of these elements, in the same method. Most of those were relaxed by a learned potential and then loosely by DFT, which in a few left the potential's cell as it was.", "Without spin–orbit coupling, which lowers free atoms of Tl, Pb, Bi and Po, the cohesive energy is too high.", "The formation energy is relative to bcc Ba, fcc Pb, α-rhombohedral B and O₂ molecules.", "Our list of phases has no other structure of this formula, so none was compared.", "The gap in r²SCAN+rVV10 is typically 20 to 30% too narrow, by our tests."], "structure": {"cell": {"a": 5.176, "c": 8.523}, "sites": [["Ba", "1a", 0, 0, 0], ["Pb", "2d", "1/3", "2/3", 0.349], ["B", "2d", "1/3", "2/3", 0.7925], ["O", "6g", 0.0517, 0.4194, 0.7964]], "relaxed_in": "r²SCAN+rVV10", "before_relaxation": {"source": "a calculated one from the Alexandria database", "space_group": "P-3", "cell": {"a": 5.278, "c": 9.134}, "sites": [["Ba", "1a", 0, 0, 0], ["Pb", "2d", "1/3", "2/3", 0.3272], ["B", "2d", "1/3", "2/3", 0.8016], ["O", "6g", 0.0574, 0.4183, 0.8053]]}}, "values": {"formation_energy_eV_per_atom": -2.296, "energy_above_hull_meV_per_atom": 44, "cohesive_energy_eV_per_atom": 5.76, "band_gap_eV": 3.43, "gap_is_direct": false, "least_direct_gap_eV": 3.59, "density_g_per_cm3": 5.62, "volume_Å3_per_atom": 17.98, "magnetic_order": "none", "formation_energy_with_spin_orbit_eV_per_atom": -2.254, "band_gap_with_spin_orbit_eV": 3.4, "least_direct_gap_with_spin_orbit_eV": 3.56, "dimensions_of_bonding": 2, "is_polar": false, "nearest_neighbours_Å": {"B–O": 1.38, "Pb–O": 2.19, "Ba–O": 2.69}, "neighbours": {"Ba": "6 O at 2.69 Å [BaO₆ octahedron, angles 83 to 97°; 6 more O at 3.59 Å]", "Pb": "3 O at 2.19 Å [PbO₃ trigonal pyramid]", "B": "3 O at 1.38 Å", "O": "1 B at 1.38 Å, 1 Pb at 2.19 Å (B–O–Pb 127°) and 1 Ba at 2.69 Å"}, "shortest_distances_of_other_pairs_Å": {"Pb–Pb": 3.94}, "lowest_mixture_of_other_formulas": [{"formula": "BaB2O4", "space_group": "P2_1/c", "share_of_atoms": 0.636, "formation_energy_eV_per_atom": -2.951, "structure_is_from": "our own calculations"}, {"formula": "PbO", "space_group": "P4/nmm", "share_of_atoms": 0.364, "formation_energy_eV_per_atom": -1.271, "structure_is_from": "the Materials Project"}], "energy_above_that_mixture_meV_per_atom": 44}, "notes_on_the_results": {"notes": ["Through its 6 O, Ba shares corners with 6 Pb and 6 B. Through its 3 O, Pb shares corners with 3 Ba and 3 B. Through its 3 O, B shares corners with 3 Ba and 3 Pb.", "The strongest bonds, judged by their lengths, form layers, and the shortest contact between those is Pb–B at 3.78 Å.", "The BaB₂O₄ in the mixture lies 24 meV per atom below a measured form, which is in space group R3c (COD 2015570).", "No moments survive from a start with parallel spins.", "The band gap is indirect, from a point near k = (0.32, −0.3, 0.44) to M. The least direct gap lies at a point near k = (0.48, −0.47, 0.35). Here k is in the reciprocal axes of the conventional cell."]}, "run_times": {"relaxation_and_ground_state": ["The learned potential PET-MAD, first guess at the structure, which DFT may not use (11 atoms): 10 s on 4 vCPUs (Intel Xeon).", "r²SCAN+rVV10 single point, 2 runs (11 atoms): 5 s (36 k-points) and 9 s (48 k-points, spin-polarised) on 4 vCPUs (Intel Xeon).", "r²SCAN+rVV10 relaxation (11 atoms, 48 k-points, 7 steps): 13 s on 4 vCPUs (Intel Xeon).", "r²SCAN+rVV10 relaxation (11 atoms, 245 k-points, 2 steps): 11 s on 16 vCPUs (Intel Xeon).", "r²SCAN+rVV10 single point with band energies, 2 runs (11 atoms, 48 k-points): 7 s (bands at 96 k-points) and 11 s (bands at 74 k-points) on 16 vCPUs (Intel Xeon).", "r²SCAN+rVV10 single point with band energies (11 atoms, 48 k-points, bands at 19 k-points): 6 s on 4 vCPUs (AMD EPYC).", "r²SCAN+rVV10+SOC single point with band energies (11 atoms, 36 k-points, bands at 12 k-points): 7 s on 16 vCPUs (Intel Xeon).", "Together these used 12 vCPU-minutes."]}}